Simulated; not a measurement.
{"formula": "Nb3SI4Br3", "space_group": "P3m1", "property": "band gap", "method": {"name": "HSE06, without phonons or spin–orbit coupling, but for the values that name the coupling", "program": "dft", "known_error": "We have no test on such crystals, and in our tests on other compounds of early transition metals HSE06 was usually wider than the measured gap, mostly an edge of absorption, by 0.4 to 1.0 eV."}, "notes": ["The change that spin–orbit coupling makes to the gap is from HSE06 made self-consistent with it."], "structure": {"cell": {"a": 7.447, "c": 6.57}, "sites": [["Nb", "3d", 0.1294, 0.8706, 0], ["S", "1a", 0, 0, 0.263], ["I", "1b", "1/3", "2/3", 0.7716], ["I", "3d", 0.5028, 0.4972, 0.2402], ["Br", "3d", 0.8351, 0.1649, 0.7446]], "relaxed_in": "r²SCAN+rVV10", "starting_structure": "a calculated one, made by putting other elements into a structure from the Materials Project or the Crystallography Open Database and relaxing it with the learned potential PET-OMat"}, "values": {"band_gap_eV": 1.52, "gap_type": "direct", "valence_top_at": "Γ", "conduction_bottom_at": "Γ", "least_direct_gap_eV": 1.52, "band_gap_with_spin_orbit_eV": 1.38, "least_direct_gap_with_spin_orbit_eV": 1.38}, "ground_state": {"method": "r²SCAN+rVV10", "program": "dft", "energy_above_hull_meV_per_atom": 0, "band_gap_eV": 0.9, "band_gap_with_spin_orbit_eV": 0.83, "magnetic_order": "none"}, "run_times": {"this_property": ["HSE06 single point with band energies (11 atoms, 4×4×4 k-mesh, bands at 3 k-points): 63 s on 16 vCPUs (Intel Xeon).", "HSE06 single point (11 atoms, 18 k-points): 13 s on 16 vCPUs (Intel Xeon).", "HSE06+SOC single point (11 atoms, 18 k-points): 2.5 min on 16 vCPUs (Intel Xeon).", "Together these used 60 vCPU-minutes."]}}